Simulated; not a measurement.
{"formula": "Li4Al3Ge3O12I", "space_group": "P-43n", "property": "dielectric response", "method": {"name": "r²SCAN perturbation theory, at 0 K", "program": "dft", "known_error": "In our tests against measurements, in r²SCAN, electronic permittivities of main-group and closed-shell compounds were typically 4% too high (65 crystals), and static ones under 20 were 4% off (85, mostly measured at room temperature)."}, "notes": ["The indices and the reflectance, at normal incidence, hold well below the gap and above the vibrations, and the polarisability is by Clausius and Mossotti's relation.", "Tensors have x along a and y in the plane of a and b, and a Born tensor is that of the atom at its site's listed position, with a row for each direction of the field.", "The listed frequencies are harmonic, at Γ and transverse, with each degenerate set given once. Stability away from Γ wasn't calculated.", "The static permittivity is for a cell that keeps its shape, so it leaves out any part from a piezoelectric strain.", "The values leave out spin–orbit coupling.", "The remaining notes are on the crystal's structure and ground state.", "The gap in r²SCAN is typically 20 to 30% too narrow, by our tests.", "With spin–orbit coupling a gap in r²SCAN is usually too narrow, so it needn't be nearer the real one than the gap without."], "caution": "The crystal's structure or ground state is in some doubt; see the notes after the results.", "values": {"static_permittivity": 5.39, "electronic_permittivity": 2.66, "ionic_permittivity": 2.73, "refractive_index": 1.63, "principal_refractive_indices": [1.632, 1.632, 1.632], "birefringence": 0.0, "reflectance_below_the_gap": 0.058, "electronic_polarisability_Å3_per_formula_unit": 28.3, "static_permittivity_tensor": [[5.39, 0, 0], [0, 5.39, 0], [0, 0, 5.39]], "electronic_permittivity_tensor": [[2.66, 0, 0], [0, 2.66, 0], [0, 0, 2.66]], "born_charges_e": [{"site": "Li", "mean": 1.08, "tensor": [[1.08, 0.01, 0.07], [0.07, 1.08, 0.01], [0.01, 0.07, 1.08]]}, {"site": "Al", "mean": 2.64, "tensor": [[2.92, 0, 0], [0, 2.49, 0.37], [0, -0.37, 2.49]]}, {"site": "Ge", "mean": 3.11, "tensor": [[3.29, 0, 0], [0, 3.02, -0.17], [0, 0.17, 3.02]]}, {"site": "O", "mean": -1.72, "tensor": [[-1.51, 0.1, 0.06], [0.1, -1.85, -0.58], [-0.05, -0.58, -1.78]]}, {"site": "I", "mean": -0.95}], "infrared_active_frequencies_cm-1": [63, 109, 150, 167, 248, 268, 280, 318, 354, 363, 410, 424, 618, 649, 674, 816, 822, 836], "permittivity_that_each_adds": [0.28, 0.0, 0.01, 0.02, 0.0, 0.19, 0.34, 0.11, 0.08, 0.61, 0.07, 0.26, 0.0, 0.21, 0.09, 0.03, 0.41, 0.0], "other_optical_frequencies_cm-1": [54, 124, 132, 149, 151, 169, 207, 231, 247, 249, 266, 268, 292, 308, 324, 326, 341, 381, 394, 414, 432, 470, 470, 521, 536, 540, 589, 608, 652, 675, 796, 835, 861, 870, 880, 909, 919], "highest_polar_longitudinal_frequency_cm-1": 907}, "structure": {"cell": {"a": 8.725}, "sites": [["Li", "8e", 0.1897, 0.1897, 0.1897], ["Al", "6c", 0.25, 0.5, 0], ["Ge", "6d", 0.25, 0, 0.5], ["O", "24i", 0.0926, 0.3602, 0.6404], ["I", "2a", 0, 0, 0]], "relaxed_in": "r²SCAN", "starting_structure": "a calculated one from the Materials Project"}, "ground_state": {"method": "r²SCAN", "program": "dft", "energy_above_hull_meV_per_atom": 0, "magnetic_order": "none"}, "notes_on_the_results": {"notes": ["Of the 2.73 that the ions add to the mean permittivity, 0.61 comes from the vibration at 363 cm⁻¹ (kinetic energy 40% O, 29% Li, 18% Ge and 13% Al), 0.41 from that at 822 cm⁻¹ (81% O and 13% Al) and 0.34 from that at 280 cm⁻¹ (76% O and 14% Ge). The lowest vibration that adds 0.1 or more is at 63 cm⁻¹ (79% I), and adds 0.28. The polar vibrations' mean frequency, weighted by what each adds and taken over inverse squares, is 176 cm⁻¹.", "The lowest optical vibration's kinetic energy is 97% I, and the highest one's 80% O and 19% Al.", "The remaining notes are on the crystal's structure and ground state.", "The competing phase LiI in space group P6_3mc has its ions in tetrahedra, and isn't the usual form, which is rock salt.", "The ground state's band edges weren't searched for again with spin–orbit coupling, so its gap with that may be too wide."]}, "run_times": {"this_property": ["r²SCAN DFPT Γ-point phonons, permittivity and Born charges with their ground state (46 atoms, 3×3×3 k-mesh, further k-points of its own for the field's response): 2.1 min on 16 vCPUs (Intel Xeon)."]}}